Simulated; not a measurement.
{"formula": "InAs", "space_group": "F-43m", "property": "the optical frequencies, with the atoms that move in each", "method": {"name": "lattice dynamics at Γ, starting from the crystal as relaxed in optB86b-vdW", "program": "VASP 6.6.1", "run_in": "optB86b-vdW", "as_run": ["VASP calculated the vibrations at Γ from displacements in optB86b-vdW, for the relaxed crystal."], "in_general": "The harmonic frequencies at the zone centre of the primitive cell are calculated in the ground state's own method and magnetic order, for a metal or an insulator. They leave out the longitudinal shift, anharmonicity and the rest of the zone, so they can't show that a crystal is stable. Against 15 or more crystals' measurements, r²SCAN's and HSE06's highest frequency was typically 2 or 3% off, more if soft. Our DFT code gives the force constants, or VASP the forces on displaced atoms, from which our own scripts take them. The scripts impose the crystal's symmetry and the acoustic sum rule, and find the modes."}, "notes": ["VASP calculated the vibrations at Γ from displacements in optB86b-vdW, for the relaxed crystal."], "values": {"lowest_optical_vibration_at_Γ_in_cm⁻¹": 205, "highest_vibration_at_Γ_without_the_longitudinal_shift_in_cm⁻¹": 205}, "structure": {"cell": {"a": 6.13}, "sites": [["In", "4a", 0, 0, 0], ["As", "4c", 0.25, 0.25, 0.25]], "relaxed_in": "optB86b-vdW", "starting_structure": "a measured one from the Crystallography Open Database"}, "notes_on_the_results": {"notes": ["Optical vibrations at Γ in cm⁻¹: 205 (×3). Its kinetic energy is 61% As and 39% In.", "Each element's frequency in cm⁻¹, if one of its atoms moved in every primitive cell, all in step, with the other atoms held, as a root mean square over sites and directions: In 129 and As 159. The root mean square of all the frequencies at Γ, with the three acoustic ones as zero, is 145 cm⁻¹."]}, "run_times": {"this_calculation": ["VASP, optB86b-vdW forces in one displaced cell for Γ phonons, 2 runs (2 atoms, 15×15×15 k-mesh): 2.2 to 2.5 min each on 16 vCPUs (AMD EPYC)."]}}